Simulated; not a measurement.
{"formula": "Ni7GaAs2Te2", "space_group": "I4/mmm", "property": "electric field gradients and quadrupole couplings", "method": {"name": "r²SCAN", "program": "our DFT code", "known_error": "In our tests on 74 crystals, 83 quadrupole couplings of various elements lay typically 10% from the measured ones, and within 25% four times in five, though small ones can be far off."}, "notes": ["The gradients are for atoms at rest. Vzz is the tensor's principal value of largest size. A coupling is the size of eQVzz/h, for the isotope's tabulated quadrupole moment Q (Stone, IAEA, INDC(NDS)-0833, 2021). A site's number counts its element's sites in the structure's order.", "Spin–orbit coupling is left out, which can move the gradients at and beside Te. In our tests it moved some heavy elements' by next to nothing, and Bi's in Bi₂Se₃ by over half."], "caution": "Some of these results are doubtful; see the notes after them.", "structure": {"cell": {"a": 3.659, "c": 27.368}, "sites": [["Ni", "2a", 0, 0, 0], ["Ni", "4e", 0, 0, 0.1988], ["Ni", "8g", 0, 0.5, 0.0625], ["Ga", "2b", 0, 0, 0.5], ["As", "4e", 0, 0, 0.1135], ["Te", "4e", 0, 0, 0.2927]], "relaxed_in": "r²SCAN", "starting_structure": "a calculated one from the Alexandria database"}, "values": {"sites": {"Ni1": {"Vzz_1e21_V_per_m2": -3.75, "asymmetry": 0.0, "isotope": "61Ni", "quadrupole_coupling_size_MHz": 14.7, "highest_NQR_line_MHz": 7.34}, "Ni2": {"Vzz_1e21_V_per_m2": null}, "Ni3": {"Vzz_1e21_V_per_m2": -0.6, "asymmetry": 0.65, "isotope": "61Ni", "quadrupole_coupling_size_MHz": 2.34, "highest_NQR_line_MHz": 1.25}, "Ga": {"Vzz_1e21_V_per_m2": -0.91, "asymmetry": 0.0, "isotope": "69Ga", "quadrupole_coupling_size_MHz": 3.75, "highest_NQR_line_MHz": 1.88}, "As": {"Vzz_1e21_V_per_m2": -6.17, "asymmetry": 0.0, "Vzz_axis": "along c (towards a neighbouring Ni)", "isotope": "75As", "quadrupole_coupling_size_MHz": 46.4, "highest_NQR_line_MHz": 23.2}, "Te": {"Vzz_1e21_V_per_m2": -1.47, "asymmetry": 0.0}}}, "ground_state": {"method": "r²SCAN", "program": "our DFT code", "energy_above_hull_meV_per_atom": 54, "magnetic_order": "none"}, "notes_on_the_results": {"notes": ["In 10²¹ V/m², Vzz comes out as −0.33 (asymmetry 0.00) at Ni2. That isn't given as a value, since it changes much with the k-points.", "By Löwdin's projections, As's p orbital along the axis of Vzz holds 1.31 electrons, and the two across it 1.21 each on average. These counts move charge from anions to cations, so they compare only between sites with like neighbours, and to about 0.03 electron. In our tests an imbalance of under 0.2 electron followed the gradient poorly.", "The gradient at Ni1 and Ni3 is less sure than the known error says. In our repeats of gradients over 0.3 × 10²¹ V/m² that passed our other checks, our DFT code's and VASP's sizes differed by over a quarter at 17 of 48 sites of Ni and 12 of 44 of Ir, against 4% of all others.", "At Ni1, Ni3, Ga and Te, a coarser mesh of k-points may change the gradient by up to a quarter, or by 0.04 × 10²¹ V/m² where it is small."]}, "run_times": {"this_property": ["Our DFT code, r²SCAN single point with electric field gradients (12 atoms, 1,152 k-points): 23 s on 16 vCPUs (Intel Xeon).", "Our DFT code, r²SCAN single point with electric field gradients (12 atoms, 484 k-points): 60 s on 4 vCPUs (Intel Xeon).", "Our DFT code, r²SCAN single point (12 atoms, 484 k-points): 77 s on 4 vCPUs (Intel Xeon).", "Together these used 15 vCPU-minutes."]}}